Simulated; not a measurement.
{"formula": "MgSiN2", "space_group": "Pna2_1", "property": "point defect", "of": {"defect": "Si on N's site", "site": ["N", "4a", 0.1094, 0.1557, 0.423]}, "method": {"name": "DD-RSH-CAM supercell at one k-point, with the atoms held where r²SCAN left them after a search in PBEsol, and corrected for its size", "program": "VASP 6.6.1, with our DFT code for the band gap and the permittivities, and pydefect 0.10.1 for the correction", "known_error": "This sort of defect wasn't checked systematically, but donors' levels deeper than 0.1 eV were 0.4 eV from measured ones on average, and anion vacancies' 0.2 eV."}, "notes": ["Only the nearest neighbours are listed, so longer bonds may be left out.", "The remaining notes are on the crystal's structure and ground state.", "The gap in r²SCAN is typically 20 to 30% too narrow, by our tests."], "caution": "Some of these results are doubtful; see the notes after them.", "structure": {"cell": {"a": 5.271, "b": 6.454, "c": 4.985}, "sites": [["Mg", "4a", 0.0846, 0.1228, 0], ["Si", "4a", 0.0701, 0.6255, 0.0124], ["N", "4a", 0.0484, 0.5953, 0.3594], ["N", "4a", 0.1094, 0.1557, 0.423]], "relaxed_in": "r²SCAN", "starting_structure": "a calculated one from the Materials Project"}, "values": {"host_band_gap_eV": 6.45, "stable_charges": [3, 2, 1, 0, -1], "further_charges_may_be_stable": true, "transition_levels": [{"charges": "+3/+2", "above_valence_band_eV": 1.33, "below_conduction_band_eV": 5.12}, {"charges": "+2/+1", "above_valence_band_eV": 1.9, "below_conduction_band_eV": 4.55}, {"charges": "+1/0", "above_valence_band_eV": 2.42, "below_conduction_band_eV": 4.03}, {"charges": "0/-1", "above_valence_band_eV": 3.49, "below_conduction_band_eV": 2.96}]}, "ground_state": {"method": "r²SCAN", "program": "our DFT code", "energy_above_hull_meV_per_atom": 0, "magnetic_order": "none"}, "notes_on_the_results": {"notes": ["Charges from +3 to −1 were calculated, in a supercell of 64 atoms whose images lie 9.7 Å apart. There, at one mean-value k-point, away from Γ, VASP relaxed 16 defect structures with PBEsol, and then, with r²SCAN, the best at each charge that the defect held. A relaxation stops, often at its first step in the second functional, once it is predicted to gain under 4 meV more in the first or 8 meV in the second, and that gain is counted. One that runs out of steps may have up to 50 meV left. The size correction (after Kumagai and Oba) uses a static permittivity of 7.5 to 9.3 by axis. Of two sites it is on the one that is lowest at a charge of −1, by 0.91 eV in PBEsol. Its other charges were started only there, and on another site its levels may differ.", "VASP then ran DD-RSH-CAM on five of the defect's structures and on the perfect cell, with the atoms held. Those are the states that were stable in r²SCAN or might become so, and the hybrid hasn't tested any other charge. The valence-band top is the perfect cell's highest level, moved by r²SCAN's step from its k-point to the true top, and the gap of 6.4 eV is DD-RSH-CAM's by our DFT code. DD-RSH-CAM's share of exact exchange falls from 100% at short range to 24% at long range, which is the inverse of the crystal's electronic permittivity, and is half way between at 0.3 Å.", "As the Fermi level rises through the gap, the defect's charge seems to go from +3 to +2, then +1, then 0, then −1. (+3/+2) lies 1.33 eV above the valence-band top and 5.12 eV below the conduction-band bottom. (+2/+1) lies 1.90 eV above the valence-band top and 4.55 eV below the conduction-band bottom. (+1/0) lies 2.42 eV above the valence-band top and 4.03 eV below the conduction-band bottom. (0/−1) lies 3.49 eV above the valence-band top and 2.96 eV below the conduction-band bottom.", "Counting from the valence-band top, the study from r²SCAN's energies, in HSE06's gap of 5.5 eV, has (+3/+2) at 0.75 eV; (+2/+1) at 1.40 eV; (+1/0) at 1.83 eV; (0/−1) at 2.96 eV. That puts (+3/+2) 4.78 eV, (+2/+1) 4.13 eV, (+1/0) 3.70 eV and (0/−1) 2.58 eV below HSE06's conduction-band bottom.", "At a charge of −1, it has 2 Si at 2.14 Å and 3 Mg at 2.35 to 2.86 Å, where N had 2 Si at 1.76 Å and 3 Mg at 2.10 to 2.89 Å, and lies 0.3 Å off the site. At a charge of 0, with one unpaired electron and 49% of the atoms' spin on one Si, it has 2 Si at 2.17 Å and 2 Mg at 2.42 Å, where N had 2 Si at 1.76 Å and 2 Mg at 2.11 Å, and lies 0.3 Å off the site. At a charge of +1, it has 2 Si at 2.12 to 2.19 Å, 1 N at 2.13 Å and 2 Mg at 2.40 to 2.66 Å, where N had 2 Si at 1.76 Å and 2 Mg at 2.11 Å, and lies 0.6 Å off the site. At a charge of +2, with one unpaired electron and 43% of the atoms' spin on one Si, it has 1 N at 1.97 Å and 2 Si at 2.11 to 2.26 Å, where N had 2 Si at 1.76 Å and 2 Mg at 2.11 Å, and lies 0.8 Å off the site. At a charge of +3, it has 2 N at 1.89 to 2.04 Å and 1 Si at 2.14 Å, where N had 2 Si at 1.76 Å and 2 Mg at 2.11 Å, and lies 1.2 Å off the site, and one Mg atom has moved 0.8 Å away from the defect's site.", "The study in r²SCAN has these doubts, which the hybrid hasn't tested. A separate search, for the crystal's doping limits, found this defect lower, with a formation energy at the valence-band top of 0.22 eV at a charge of +7, −0.95 eV at +6, −0.16 eV at +5 and 0.82 eV at +4, though perhaps on another site. So a stable charge or a level may be missing or wrong here.", "The remaining notes are on the crystal's structure and ground state.", "Learned potentials relaxed some other structures of this formula and put them higher, and DFT didn't calculate them, so one may still be lower."]}, "run_times": {"this_property": ["Our DFT code, r²SCAN DFPT permittivity and Born charges with their ground state (16 atoms, 72 k-points, 288-point k-mesh for the field's response in a reduced basis): 45 s on 16 vCPUs (AMD EPYC).", "Our DFT code, RPA@r²SCAN dielectric matrix at one q-point with its ground state (16 atoms, 4 k-points, 707 empty bands, 150 eV screening cutoff): 16 s on 16 vCPUs (AMD EPYC).", "Our DFT code, DD-RSH-CAM single point (16 atoms, 36 k-points): 29 s on 16 vCPUs (Intel Xeon).", "Our DFT code, DD-RSH-CAM's screened stand-in single point with band energies (16 atoms, 36 k-points, bands at 1 k-point): 26 s on 16 vCPUs (Intel Xeon).", "Our DFT code, r²SCAN single point (16 atoms, 72 k-points): 8 s on 4 vCPUs (Intel Xeon).", "Our DFT code, HSE06 single point with band energies (16 atoms, 36 k-points, bands at 1 k-point): 19 s on 16 vCPUs (AMD EPYC).", "Our DFT code, r²SCAN single point with band energies (16 atoms, 108 k-points, bands at 4 k-points): 9 s on 4 vCPUs (AMD EPYC).", "Our DFT code, r²SCAN DFPT Γ-point phonons, permittivity and Born charges with their ground state (16 atoms, 72 k-points, 288-point k-mesh for the field's response in a reduced basis): 4.5 min on 16 vCPUs (AMD EPYC).", "pydefect, finite-size charge corrections, 21 runs: 2 to 3 s each on 4 vCPUs, summing to 44 s.", "Its runs, timed or not, include those on the perfect crystal, and the semilocal search for the defect's structures."]}}